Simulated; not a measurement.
{"series": "Responses to fields and strains: AlN with n Zn on cation sites and n Zr on cation sites, in a cell of 48 formula units, as a film at -3% strain", "what_changes": "the number n", "about": "These values are gathered from the members' own records, and the series may have further members that aren't given here. A pair of members is compared in the methods that have both. The methods disagree on it if two put it in opposite orders, each by more than any stated margin, and it's otherwise too close to tell if one is within that margin. Signs are counted likewise. A percentage is null where the mean size is within the margin. Agreement between methods doesn't show that they're right.", "quantities": [{"quantity": "the wurtzite phase's static permittivity along c", "methods_and_checks": ["DFT, for one domain at 0 K, from structures that the learned potential PET-MAD proposed. Each functional has its own relaxations. Against measurements, the static permittivity of stress-free cells in r²SCAN+rVV10 had errors of −35 to +15% (9 values) in AlN and its alloys."], "members": [{"member": "n = 0 (Al48N48)", "r²SCAN+rVV10": 8.66, "r²SCAN": 8.69, "PBEsol": 9.24, "LDA": 9.0}, {"member": "n = 4 (Al40Zn4Zr4N48)", "r²SCAN+rVV10": 10.85, "r²SCAN": 10.92, "PBEsol": 11.62, "LDA": 11.33}, {"member": "n = 8 (Al32Zn8Zr8N48)", "r²SCAN+rVV10": 12.62, "r²SCAN": 12.68, "PBEsol": 13.56, "LDA": 13.28}], "agreement": {"margin": 0.05, "all methods": {"on_each_member's_sign": {"agree": 3, "disagree": 0}, "on_each_pair's_order": {"agree": 3, "disagree": 0}}, "r²SCAN against r²SCAN+rVV10": {"on_each_member's_sign": {"agree": 3, "disagree": 0}, "on_each_pair's_order": {"agree": 3, "disagree": 0}, "mean_difference": 0.0533, "mean_absolute_difference_as_percent_of_the_mean_size": 0.5, "mean_absolute_difference_in_changes_between_members_as_percent_of_their_mean_size": 1.0}, "PBEsol against r²SCAN+rVV10": {"on_each_member's_sign": {"agree": 3, "disagree": 0}, "on_each_pair's_order": {"agree": 3, "disagree": 0}, "mean_difference": 0.763, "mean_absolute_difference_as_percent_of_the_mean_size": 7.1, "mean_absolute_difference_in_changes_between_members_as_percent_of_their_mean_size": 9.1}, "LDA against r²SCAN+rVV10": {"on_each_member's_sign": {"agree": 3, "disagree": 0}, "on_each_pair's_order": {"agree": 3, "disagree": 0}, "mean_difference": 0.493, "mean_absolute_difference_as_percent_of_the_mean_size": 4.6, "mean_absolute_difference_in_changes_between_members_as_percent_of_their_mean_size": 8.1}}}, {"quantity": "the wurtzite phase's e33, in C/m²", "methods_and_checks": ["DFT, for one domain at 0 K, from structures that the learned potential PET-MAD proposed. Each functional has its own relaxations. Against measurements, the constants e of stress-free cells in r²SCAN+rVV10 had errors of −13 to +24% (14 values) in AlN and its alloys."], "members": [{"member": "n = 0 (Al48N48)", "r²SCAN+rVV10": 1.03, "r²SCAN": 0.98, "PBEsol": 1.08, "LDA": 1.14}, {"member": "n = 4 (Al40Zn4Zr4N48)", "r²SCAN+rVV10": 1.23, "r²SCAN": 1.18, "PBEsol": 1.31, "LDA": 1.38}, {"member": "n = 8 (Al32Zn8Zr8N48)", "r²SCAN+rVV10": 1.4, "r²SCAN": 1.34, "PBEsol": 1.5, "LDA": 1.55}], "agreement": {"margin": 0.015, "all methods": {"on_each_member's_sign": {"agree": 3, "disagree": 0}, "on_each_pair's_order": {"agree": 3, "disagree": 0}}, "r²SCAN against r²SCAN+rVV10": {"on_each_member's_sign": {"agree": 3, "disagree": 0}, "on_each_pair's_order": {"agree": 3, "disagree": 0}, "mean_difference": -0.0533, "mean_absolute_difference_as_percent_of_the_mean_size": 4.4, "mean_absolute_difference_in_changes_between_members_as_percent_of_their_mean_size": 2.7}, "PBEsol against r²SCAN+rVV10": {"on_each_member's_sign": {"agree": 3, "disagree": 0}, "on_each_pair's_order": {"agree": 3, "disagree": 0}, "mean_difference": 0.0767, "mean_absolute_difference_as_percent_of_the_mean_size": 6.3, "mean_absolute_difference_in_changes_between_members_as_percent_of_their_mean_size": 13.5}, "LDA against r²SCAN+rVV10": {"on_each_member's_sign": {"agree": 3, "disagree": 0}, "on_each_pair's_order": {"agree": 3, "disagree": 0}, "mean_difference": 0.137, "mean_absolute_difference_as_percent_of_the_mean_size": 11.2, "mean_absolute_difference_in_changes_between_members_as_percent_of_their_mean_size": 10.8}}}, {"quantity": "the wurtzite phase's d33 with its plane clamped, in pm/V", "methods_and_checks": ["DFT, for one domain at 0 K, from structures that the learned potential PET-MAD proposed. Each functional has its own relaxations. Against measurements, the constants d of stress-free cells in r²SCAN+rVV10 had errors of −22 to +28% (9 values) in AlN and its alloys."], "members": [{"member": "n = 0 (Al48N48)", "r²SCAN+rVV10": 2.17, "r²SCAN": 2.08, "PBEsol": 2.45, "LDA": 2.47}, {"member": "n = 4 (Al40Zn4Zr4N48)", "r²SCAN+rVV10": 3.07, "r²SCAN": 2.96, "PBEsol": 3.51, "LDA": 3.54}, {"member": "n = 8 (Al32Zn8Zr8N48)", "r²SCAN+rVV10": 4.11, "r²SCAN": 4.0, "PBEsol": 4.76, "LDA": 4.65}], "agreement": {"margin": 0.05, "all methods": {"on_each_member's_sign": {"agree": 3, "disagree": 0}, "on_each_pair's_order": {"agree": 3, "disagree": 0}}, "r²SCAN against r²SCAN+rVV10": {"on_each_member's_sign": {"agree": 3, "disagree": 0}, "on_each_pair's_order": {"agree": 3, "disagree": 0}, "mean_difference": -0.103, "mean_absolute_difference_as_percent_of_the_mean_size": 3.3, "mean_absolute_difference_in_changes_between_members_as_percent_of_their_mean_size": 1.0}, "PBEsol against r²SCAN+rVV10": {"on_each_member's_sign": {"agree": 3, "disagree": 0}, "on_each_pair's_order": {"agree": 3, "disagree": 0}, "mean_difference": 0.457, "mean_absolute_difference_as_percent_of_the_mean_size": 14.7, "mean_absolute_difference_in_changes_between_members_as_percent_of_their_mean_size": 19.1}, "LDA against r²SCAN+rVV10": {"on_each_member's_sign": {"agree": 3, "disagree": 0}, "on_each_pair's_order": {"agree": 3, "disagree": 0}, "mean_difference": 0.437, "mean_absolute_difference_as_percent_of_the_mean_size": 14.0, "mean_absolute_difference_in_changes_between_members_as_percent_of_their_mean_size": 12.4}}}, {"quantity": "the wurtzite phase's thickness coupling kt², in %", "methods_and_checks": ["DFT, for one domain at 0 K, from structures that the learned potential PET-MAD proposed. Each functional has its own relaxations. Against measurements, the coupling of stress-free cells in r²SCAN+rVV10 had errors of −4 to +94% (7 values) in AlN and its alloys."], "members": [{"member": "n = 0 (Al48N48)", "r²SCAN+rVV10": 2.8, "r²SCAN": 2.6, "PBEsol": 3.1, "LDA": 3.4}, {"member": "n = 4 (Al40Zn4Zr4N48)", "r²SCAN+rVV10": 3.8, "r²SCAN": 3.5, "PBEsol": 4.3, "LDA": 4.7}, {"member": "n = 8 (Al32Zn8Zr8N48)", "r²SCAN+rVV10": 4.9, "r²SCAN": 4.6, "PBEsol": 5.6, "LDA": 5.8}], "agreement": {"margin": 0.15, "all methods": {"on_each_member's_sign": {"agree": 3, "disagree": 0}, "on_each_pair's_order": {"agree": 3, "disagree": 0}}, "r²SCAN against r²SCAN+rVV10": {"on_each_member's_sign": {"agree": 3, "disagree": 0}, "on_each_pair's_order": {"agree": 3, "disagree": 0}, "mean_difference": -0.267, "mean_absolute_difference_as_percent_of_the_mean_size": 7.0, "mean_absolute_difference_in_changes_between_members_as_percent_of_their_mean_size": 4.8}, "PBEsol against r²SCAN+rVV10": {"on_each_member's_sign": {"agree": 3, "disagree": 0}, "on_each_pair's_order": {"agree": 3, "disagree": 0}, "mean_difference": 0.5, "mean_absolute_difference_as_percent_of_the_mean_size": 13.0, "mean_absolute_difference_in_changes_between_members_as_percent_of_their_mean_size": 19.0}, "LDA against r²SCAN+rVV10": {"on_each_member's_sign": {"agree": 3, "disagree": 0}, "on_each_pair's_order": {"agree": 3, "disagree": 0}, "mean_difference": 0.8, "mean_absolute_difference_as_percent_of_the_mean_size": 20.9, "mean_absolute_difference_in_changes_between_members_as_percent_of_their_mean_size": 14.3}}}, {"quantity": "the wurtzite phase's C33, in GPa", "methods_and_checks": ["DFT, for one domain at 0 K, from structures that the learned potential PET-MAD proposed. Each functional has its own relaxations. Against measurements, the stiffness of stress-free cells in r²SCAN+rVV10 had errors of −16 to +14% (19 values) in AlN and its alloys."], "members": [{"member": "n = 0 (Al48N48)", "r²SCAN+rVV10": 475.0, "r²SCAN": 473.0, "PBEsol": 441.0, "LDA": 463.0}, {"member": "n = 4 (Al40Zn4Zr4N48)", "r²SCAN+rVV10": 401.0, "r²SCAN": 399.0, "PBEsol": 372.0, "LDA": 391.0}, {"member": "n = 8 (Al32Zn8Zr8N48)", "r²SCAN+rVV10": 340.0, "r²SCAN": 336.0, "PBEsol": 315.0, "LDA": 334.0}], "agreement": {"margin": 1.5, "all methods": {"on_each_member's_sign": {"agree": 3, "disagree": 0}, "on_each_pair's_order": {"agree": 3, "disagree": 0}}, "r²SCAN against r²SCAN+rVV10": {"on_each_member's_sign": {"agree": 3, "disagree": 0}, "on_each_pair's_order": {"agree": 3, "disagree": 0}, "mean_difference": -2.67, "mean_absolute_difference_as_percent_of_the_mean_size": 0.7, "mean_absolute_difference_in_changes_between_members_as_percent_of_their_mean_size": 1.5}, "PBEsol against r²SCAN+rVV10": {"on_each_member's_sign": {"agree": 3, "disagree": 0}, "on_each_pair's_order": {"agree": 3, "disagree": 0}, "mean_difference": -29.3, "mean_absolute_difference_as_percent_of_the_mean_size": 7.2, "mean_absolute_difference_in_changes_between_members_as_percent_of_their_mean_size": 6.7}, "LDA against r²SCAN+rVV10": {"on_each_member's_sign": {"agree": 3, "disagree": 0}, "on_each_pair's_order": {"agree": 3, "disagree": 0}, "mean_difference": -9.33, "mean_absolute_difference_as_percent_of_the_mean_size": 2.3, "mean_absolute_difference_in_changes_between_members_as_percent_of_their_mean_size": 4.4}}}]}